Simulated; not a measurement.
{"formula": "BaPd3P2", "space_group": "C2/m", "property": "electric field gradients and quadrupole couplings", "method": {"name": "r²SCAN", "program": "dft", "known_error": "In our tests on 74 crystals, 83 quadrupole couplings of various elements lay typically 10% from the measured ones, and within 25% four times in five, though small ones can be far off."}, "notes": ["The gradients are for atoms at rest. Vzz is the tensor's principal value of largest size. A coupling is the size of eQVzz/h, for the isotope's tabulated quadrupole moment Q (Stone, IAEA, INDC(NDS)-0833, 2021). A site's number counts its element's sites in the structure's order."], "caution": "Some of these results are doubtful; see the notes after them.", "values": {"sites": {"Ba": {"Vzz_1e21_V_per_m2": -7.84, "asymmetry": 0.23, "Vzz_axis": "at 61° to its shortest bond (to P)", "isotope": "137Ba", "quadrupole_coupling_size_MHz": 44.7, "highest_NQR_line_MHz": 22.5}, "Pd1": {"Vzz_1e21_V_per_m2": null}, "Pd2": {"Vzz_1e21_V_per_m2": null}, "Pd3": {"Vzz_1e21_V_per_m2": null}, "P1": {"Vzz_1e21_V_per_m2": -2.03, "asymmetry": 0.25}, "P2": {"Vzz_1e21_V_per_m2": null}}}, "structure": {"cell": {"a": 14.989, "b": 4.144, "c": 8.305, "beta": 114.35}, "sites": [["Ba", "4i", 0.1382, 0, 0.0544], ["Pd", "4i", 0.0603, 0, 0.399], ["Pd", "4i", 0.3077, 0, 0.5822], ["Pd", "4i", 0.3987, 0, 0.338], ["P", "4i", 0.1879, 0, 0.6953], ["P", "4i", 0.4745, 0, 0.7605]], "relaxed_in": "r²SCAN", "starting_structure": "a calculated one from the Alexandria database"}, "ground_state": {"method": "r²SCAN", "program": "dft", "energy_above_hull_meV_per_atom": 45, "magnetic_order": "none"}, "notes_on_the_results": {"notes": ["In 10²¹ V/m², Vzz comes out as +2.61 (asymmetry 0.17) at Pd1, +5.0 (asymmetry 0.63) at Pd2 and +0.73 (asymmetry 0.18) at Pd3. That isn't given as a value, since it's what is left of large parts that cancel, on which our codes have disagreed.", "In 10²¹ V/m², Vzz comes out as +0.39 (asymmetry 0.76) at P2. That isn't given as a value, since it changes much with the k-points.", "At P1, a coarser mesh of k-points may change the gradient by up to a quarter, or by 0.04 × 10²¹ V/m² where it is small."]}, "run_times": {"this_property": ["r²SCAN single point with electric field gradients, 2 runs (12 atoms): 17 s (432 k-points) and 18 s (864 k-points) on 16 vCPUs."]}}